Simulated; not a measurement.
{"series": "β-Hydride elimination from X in TaF4X, in the gas", "what_changes": "the ligand X", "about": "These values are gathered from the members' own records, and the series may have further members that aren't given here. A pair of members is compared in the methods that have both. The methods disagree on it if two put it in opposite orders, each by more than any stated margin, and it's otherwise too close to tell if one is within that margin. Signs are counted likewise. A percentage is null where the mean size is within the margin. Agreement between methods doesn't show that they're right.", "quantities": [{"quantity": "the reaction's enthalpy at 298 K, in kJ/mol", "methods_and_checks": ["Single points, in Gaussian bases, on PBE0-D3(BJ) structures, with shared vibrational and spin–orbit terms. CCSD(T) is in a triple-zeta basis, with MP2's correction to quadruple zeta. A member may never have been made. The check that follows covers only the members that are marked as within it. On 16 measured enthalpies of reductive elimination (of H2, CH4, SiH4 or a halogen, mostly from groups 13 and 14), ωB97M-V is off by a mean of 11 kJ/mol (3.7%), and passes the marks that were set beforehand."], "members": [{"member": "TaEtF4 (X = Et)", "ωB97M-V": 139.1, "PBE0-D3(BJ)": 153.1, "r²SCAN-D4": 149.7, "ωB97M(2)": 143.0, "CCSD(T)": 137.5}, {"member": "Ta(nPr)F4 (X = nPr, propyl)", "ωB97M-V": 129.3, "PBE0-D3(BJ)": 140.2, "r²SCAN-D4": 136.0, "ωB97M(2)": 133.9, "CCSD(T)": 129.5}, {"member": "Ta(iPr)F4 (X = iPr, isopropyl)", "ωB97M-V": 125.5, "PBE0-D3(BJ)": 137.0, "r²SCAN-D4": 133.8, "ωB97M(2)": 131.1, "CCSD(T)": 126.9}, {"member": "Ta(iBu)F4 (X = iBu, isobutyl)", "ωB97M-V": 121.7, "PBE0-D3(BJ)": 130.3, "r²SCAN-D4": 125.9, "ωB97M(2)": 127.0, "CCSD(T)": 123.5}, {"member": "Ta(tBu)F4 (X = tBu, tert-butyl)", "ωB97M-V": 114.9, "PBE0-D3(BJ)": 122.8, "r²SCAN-D4": 120.4, "ωB97M(2)": 122.1, "CCSD(T)": 118.5}, {"member": "Ta(vinyl)F4 (X = vinyl, vinyl)", "ωB97M-V": 192.3, "PBE0-D3(BJ)": 212.5, "r²SCAN-D4": 208.5, "ωB97M(2)": 191.5, "CCSD(T)": 189.1}, {"member": "TaF4(NHMe) (X = NHMe, methylamido)", "ωB97M-V": 229.4, "PBE0-D3(BJ)": 241.3, "r²SCAN-D4": 240.0, "ωB97M(2)": 234.8, "CCSD(T)": 231.7}, {"member": "TaF4(NMe2) (X = NMe2, dimethylamido)", "ωB97M-V": 213.1, "PBE0-D3(BJ)": 222.1, "r²SCAN-D4": 220.3, "ωB97M(2)": 221.2, "CCSD(T)": 218.8}, {"member": "TaF4(NEtMe) (X = NEtMe, ethylmethylamido)", "ωB97M-V": 194.4, "PBE0-D3(BJ)": 202.7, "r²SCAN-D4": 200.2, "ωB97M(2)": 202.6, "CCSD(T)": 201.7}, {"member": "TaF4(NEt2) (X = NEt2, diethylamido)", "ωB97M-V": 196.0, "PBE0-D3(BJ)": 204.3, "r²SCAN-D4": 201.5, "ωB97M(2)": 204.4, "CCSD(T)": 203.7}, {"member": "TaF4(NiPr2) (X = NiPr2, diisopropylamido)", "ωB97M-V": 193.0, "PBE0-D3(BJ)": 198.1, "r²SCAN-D4": 194.8, "ωB97M(2)": 202.7, "CCSD(T)": 201.5}, {"member": "TaF4(OEt) (X = OEt, ethoxo)", "ωB97M-V": 224.9, "PBE0-D3(BJ)": 231.1, "r²SCAN-D4": 233.0, "ωB97M(2)": 229.9, "CCSD(T)": 235.2}, {"member": "TaF4(OiPr) (X = OiPr, isopropoxo)", "ωB97M-V": 213.5, "PBE0-D3(BJ)": 218.4, "r²SCAN-D4": 218.7, "ωB97M(2)": 220.1, "CCSD(T)": 226.7}], "agreement": {"margin": 4.0, "all methods": {"on_each_member's_sign": {"agree": 13, "disagree": 0}, "on_each_pair's_order": {"agree": 68, "disagree": 3, "too_close_to_tell": 7}}, "PBE0-D3(BJ) against ωB97M-V": {"on_each_member's_sign": {"agree": 13, "disagree": 0}, "on_each_pair's_order": {"agree": 69, "disagree": 0, "too_close_to_tell": 9}, "mean_difference": 9.75, "mean_absolute_difference_as_percent_of_the_mean_size": 5.5, "mean_absolute_difference_in_changes_between_members_as_percent_of_their_mean_size": 9.1}, "r²SCAN-D4 against ωB97M-V": {"on_each_member's_sign": {"agree": 13, "disagree": 0}, "on_each_pair's_order": {"agree": 69, "disagree": 0, "too_close_to_tell": 9}, "mean_difference": 7.36, "mean_absolute_difference_as_percent_of_the_mean_size": 4.2, "mean_absolute_difference_in_changes_between_members_as_percent_of_their_mean_size": 8.1}, "ωB97M(2) against ωB97M-V": {"on_each_member's_sign": {"agree": 13, "disagree": 0}, "on_each_pair's_order": {"agree": 69, "disagree": 0, "too_close_to_tell": 9}, "mean_difference": 5.94, "mean_absolute_difference_as_percent_of_the_mean_size": 3.4, "mean_absolute_difference_in_changes_between_members_as_percent_of_their_mean_size": 5.9}, "CCSD(T) against ωB97M-V": {"on_each_member's_sign": {"agree": 13, "disagree": 0}, "on_each_pair's_order": {"agree": 68, "disagree": 0, "too_close_to_tell": 10}, "mean_difference": 4.4, "mean_absolute_difference_as_percent_of_the_mean_size": 2.9, "mean_absolute_difference_in_changes_between_members_as_percent_of_their_mean_size": 11.7}}}, {"quantity": "the saddle point's enthalpy over the separate reactants at 298 K, in kJ/mol", "methods_and_checks": ["Single points, in Gaussian bases, on PBE0-D3(BJ) structures, with shared vibrational and spin–orbit terms. CCSD(T) is in a triple-zeta basis, with MP2's correction to quadruple zeta. A member may never have been made. The check that follows covers only the members that are marked as within it. A check on 9 measured activation energies (of β-hydride elimination from alkyls of B, Al and Ga, and of the decay of SiH4, Si2H6 and GeH4) missed its marks, as only 5 gave a saddle in PBE0. With ωB97M-V added for such saddles, 9 of the same cases give one, and ωB97M-V is off by a mean of 10 kJ/mol (6.3%), and most on Si2H6, whose saddle lies under its products. Its changes between like molecules are 83% off, and too few are clear for a verdict."], "members": [{"member": "TaEtF4 (X = Et)", "ωB97M-V": 140.4, "PBE0-D3(BJ)": 147.0, "r²SCAN-D4": 140.4, "ωB97M(2)": 141.7, "CCSD(T)": 142.5}, {"member": "Ta(nPr)F4 (X = nPr, propyl)", "note": "In enthalpy the saddle lies below the separate products, so parting those takes more than this barrier.", "ωB97M-V": 124.5, "PBE0-D3(BJ)": 129.7, "r²SCAN-D4": 122.4, "ωB97M(2)": 125.6, "CCSD(T)": 127.8}, {"member": "Ta(iPr)F4 (X = iPr, isopropyl)", "ωB97M-V": 134.7, "PBE0-D3(BJ)": 138.8, "r²SCAN-D4": 132.6, "ωB97M(2)": 136.6, "CCSD(T)": 138.1}, {"member": "Ta(iBu)F4 (X = iBu, isobutyl)", "note": "In enthalpy the saddle lies below the separate products, so parting those takes more than this barrier.", "ωB97M-V": 110.9, "PBE0-D3(BJ)": 116.3, "r²SCAN-D4": 108.6, "ωB97M(2)": 112.0, "CCSD(T)": 115.5}, {"member": "Ta(tBu)F4 (X = tBu, tert-butyl)", "ωB97M-V": 132.5, "PBE0-D3(BJ)": 133.5, "r²SCAN-D4": 128.1, "ωB97M(2)": 134.9, "CCSD(T)": 136.8}, {"member": "Ta(vinyl)F4 (X = vinyl, vinyl)", "ωB97M-V": 197.7, "PBE0-D3(BJ)": 209.6, "r²SCAN-D4": 203.8, "ωB97M(2)": 197.5, "CCSD(T)": 199.7}, {"member": "TaF4(NHMe) (X = NHMe, methylamido)", "note": "In enthalpy the saddle lies below the separate products, so parting those takes more than this barrier.", "ωB97M-V": 196.0, "PBE0-D3(BJ)": 205.6, "r²SCAN-D4": 197.9, "ωB97M(2)": 198.1, "CCSD(T)": 198.7}, {"member": "TaF4(NMe2) (X = NMe2, dimethylamido)", "note": "In enthalpy the saddle lies below the separate products, so parting those takes more than this barrier.", "ωB97M-V": 184.2, "PBE0-D3(BJ)": 191.8, "r²SCAN-D4": 182.8, "ωB97M(2)": 187.5, "CCSD(T)": 188.2}, {"member": "TaF4(NEtMe) (X = NEtMe, ethylmethylamido)", "note": "In enthalpy the saddle lies below the separate products, so parting those takes more than this barrier.", "ωB97M-V": 162.9, "PBE0-D3(BJ)": 169.3, "r²SCAN-D4": 159.7, "ωB97M(2)": 166.3, "CCSD(T)": 168.0}, {"member": "TaF4(NEt2) (X = NEt2, diethylamido)", "note": "In enthalpy the saddle lies below the separate products, so parting those takes more than this barrier.", "ωB97M-V": 166.6, "PBE0-D3(BJ)": 172.6, "r²SCAN-D4": 163.6, "ωB97M(2)": 169.8, "CCSD(T)": 171.3}, {"member": "TaF4(NiPr2) (X = NiPr2, diisopropylamido)", "note": "In enthalpy the saddle lies below the separate products, so parting those takes more than this barrier.", "ωB97M-V": 164.8, "PBE0-D3(BJ)": 174.9, "r²SCAN-D4": 164.8, "ωB97M(2)": 169.6, "CCSD(T)": 171.7}, {"member": "TaF4(OEt) (X = OEt, ethoxo)", "note": "In enthalpy the saddle lies below the separate products, so parting those takes more than this barrier.", "ωB97M-V": 181.8, "PBE0-D3(BJ)": 191.6, "r²SCAN-D4": 185.5, "ωB97M(2)": 185.4, "CCSD(T)": 192.3}, {"member": "TaF4(OiPr) (X = OiPr, isopropoxo)", "note": "PBE0-D3(BJ) gave no saddle here that could be followed down to both sides, so for this barrier the structures and vibrations of the saddle and the reactants are ωB97M-V's. In enthalpy the saddle lies below the separate products, so parting those takes more than this barrier.", "ωB97M-V": 155.8, "PBE0-D3(BJ)": 164.2, "r²SCAN-D4": 155.4, "ωB97M(2)": 161.0, "CCSD(T)": 169.4}], "agreement": {"margin": 4.0, "all methods": {"on_each_member's_sign": {"agree": 13, "disagree": 0}, "on_each_pair's_order": {"agree": 68, "disagree": 0, "too_close_to_tell": 10}}, "PBE0-D3(BJ) against ωB97M-V": {"on_each_member's_sign": {"agree": 13, "disagree": 0}, "on_each_pair's_order": {"agree": 71, "disagree": 0, "too_close_to_tell": 7}, "mean_difference": 7.08, "mean_absolute_difference_as_percent_of_the_mean_size": 4.5, "mean_absolute_difference_in_changes_between_members_as_percent_of_their_mean_size": 10.3}, "r²SCAN-D4 against ωB97M-V": {"on_each_member's_sign": {"agree": 13, "disagree": 0}, "on_each_pair's_order": {"agree": 72, "disagree": 0, "too_close_to_tell": 6}, "mean_difference": -0.554, "mean_absolute_difference_as_percent_of_the_mean_size": 1.5, "mean_absolute_difference_in_changes_between_members_as_percent_of_their_mean_size": 10.1}, "ωB97M(2) against ωB97M-V": {"on_each_member's_sign": {"agree": 13, "disagree": 0}, "on_each_pair's_order": {"agree": 72, "disagree": 0, "too_close_to_tell": 6}, "mean_difference": 2.55, "mean_absolute_difference_as_percent_of_the_mean_size": 1.6, "mean_absolute_difference_in_changes_between_members_as_percent_of_their_mean_size": 5.5}, "CCSD(T) against ωB97M-V": {"on_each_member's_sign": {"agree": 13, "disagree": 0}, "on_each_pair's_order": {"agree": 69, "disagree": 0, "too_close_to_tell": 9}, "mean_difference": 5.17, "mean_absolute_difference_as_percent_of_the_mean_size": 3.3, "mean_absolute_difference_in_changes_between_members_as_percent_of_their_mean_size": 10.6}}}]}